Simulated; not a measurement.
{"formula": "CuGa2AsSe2", "space_group": "I-4m2", "property": "spin–orbit splittings at the band edges", "method": {"name": "r²SCAN with spin–orbit coupling", "program": "dft", "known_error": "In our tests on 11 semiconductors with no atom heavier than tellurium, r²SCAN's split-off energies were typically 5% under the measured ones (in Carrier and Wei, arXiv:cond-mat/0403409), while its gaps are usually too narrow, and its spin splittings have had only one test against measurement (Sakano et al., arXiv:1205.3005)."}, "notes": ["The bands, and so the gap, were made self-consistent with spin–orbit coupling, with no atom moved.", "The remaining notes are on the crystal's structure and ground state.", "r²SCAN puts Cu's and Ag's filled d levels too high, so such a compound's gap is typically 0.6 to 1.1 eV too narrow, and can close."], "caution": "Some of these results are doubtful; see the notes after them.", "values": {"r²SCAN_gap_without_the_coupling_eV": 0.19, "r²SCAN_gap_with_the_coupling_eV": 0.15, "valence_top_at": "Γ", "conduction_bottom_at": "Γ", "valence_spin_splitting_meV": 1, "valence_spin_splitting_coefficient_α_eV_Å": 0.28, "conduction_spin_splitting_meV": 1, "conduction_spin_splitting_coefficient_α_eV_Å": 0.36}, "structure": {"cell": {"a": 3.963, "c": 16.922}, "sites": [["Cu", "2a", 0, 0, 0], ["Ga", "4e", 0, 0, 0.3338], ["As", "2c", 0, 0.5, 0.25], ["Se", "4f", 0, 0.5, 0.5803]], "relaxed_in": "r²SCAN", "starting_structure": "a calculated one, made by putting other elements into a structure from the Materials Project or the Crystallography Open Database and relaxing it with the learned potential PET-OMat"}, "ground_state": {"method": "r²SCAN", "program": "dft", "energy_above_hull_meV_per_atom": 12, "magnetic_order": "none"}, "notes_on_the_results": {"notes": ["r²SCAN's gap with the coupling, 0.15 eV, is well under HSE06's with spin–orbit coupling, 0.81, which can make the spin splittings many times too large.", "Without the coupling, the valence edge at Γ has three levels within 190 meV. With it, the second pair of levels there lies 53 meV lower than the first, and the third 257 meV lower. The closest fit to one threefold level has a split-off energy of 132 meV. That doesn't count as a value, since the coupling may have carried them past the other edge.", "Without the coupling, the conduction edge isn't a threefold level that lies clear of the other bands, so it gets no split-off energy.", "Spins at the valence edge: the band's two branches lie 1.2 meV apart. Near Γ they part by 2αk, with a linear coefficient α of 0.28 eV Å across [0 0 1] and next to nothing along it. The two branches carry next to no spin. What they have is about 2% of a full spin, and its share on one axis, 50%, doesn't count.", "Spins at the conduction edge: the band's two branches lie 1.1 meV apart. Near Γ they part by 2αk, with a linear coefficient α of 0.36 eV Å across [0 0 1] and next to nothing along it. The spins turn the opposite way to k as k goes round the point, in Dresselhaus's pattern. Their component along any one axis makes up at most 50% of their squared length, with each direction of k weighted by its splitting squared."]}, "run_times": {"this_property": ["r²SCAN+SOC single point with band energies (6 atoms, 100 k-points, with a search for the band edges): 44 s on 16 vCPUs (Intel Xeon)."]}}